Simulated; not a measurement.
{"formula": "ScAl7N8", "space_group": "Cm", "property": "quasiparticle band gap", "method": {"name": "G₀W₀ from r²SCAN, without phonons or spin–orbit coupling", "program": "dft", "known_error": "In our tests on 44 semiconductors without heavy atoms, none an oxide, G₀W₀ from r²SCAN missed the measured band gap by 0.15 eV on average, and was more often too wide."}, "notes": ["Whether the gap is direct is left open, since the calculated cell is nearly 4 copies of a smaller one, whose bands it folds together.", "Excitons absorb light below this gap: by some tens of meV in a covalent semiconductor, by up to several tenths of an eV in an oxide, and by 1 to 4 eV where molecular ions or separate groups, such as NO₂⁻ or VO₄³⁻, hold them.", "The DFT code gives the quasiparticle levels, and our own scripts extrapolate them in plane waves and k-points and interpolate them onto a denser mesh of k-points."], "values": {"band_gap_eV": 5.95, "gap_type": null, "least_direct_gap_eV": null, "numerical_error_eV": 0.06, "quasiparticle_weight_at_valence_top": 0.79, "quasiparticle_weight_at_conduction_bottom": 0.83, "gap_between_the_same_states_in_r²SCAN_eV": 4.66, "gap_between_the_same_states_with_bare_exchange_eV": 12.7}, "structure": {"cell": {"a": 10.037, "b": 6.321, "c": 7.426, "beta": 132.42}, "sites": [["Sc", "2a", 0, 0, 0], ["Al", "2a", 0.0914, 0, 0.6677], ["Al", "2a", 0.5068, 0, 0.0055], ["Al", "2a", 0.5827, 0, 0.6645], ["Al", "4b", 0.2544, 0.253, 0.5017], ["Al", "4b", 0.3413, 0.2476, 0.1728], ["N", "2a", 0.2063, 0, 1.0004], ["N", "2a", 0.2828, 0, 0.6683], ["N", "2a", 0.7004, 0, 0.0034], ["N", "2a", 0.762, 0, 0.6476], ["N", "4b", 0.0329, 0.2643, 0.1804], ["N", "4b", 0.4455, 0.2523, 0.5033]], "relaxed_in": "r²SCAN", "starting_structure": "an ordered model of a disordered alloy, made by putting other elements into a structure from the Materials Project or the Crystallography Open Database and relaxing it with the learned potential PET-OMat"}, "ground_state": {"method": "r²SCAN", "program": "dft", "energy_above_hull_meV_per_atom": 84, "band_gap_eV": 4.65, "magnetic_order": "none"}, "notes_on_the_results": {"notes": ["On 45 k-points, with the screening and the empty bands cut off at 100 eV, G₀W₀'s gap is an unconverged 5.68 eV. Extrapolating the mesh, from 24 and 45 points, changes that by 0.00 eV. Extrapolating the basis, by runs with harder PAW files and cutoffs of up to 260 eV on a coarser mesh, and by a remainder that is fitted to higher cutoffs in small cells, changes it by +0.27 eV. An edge lies between the mesh's points, where the correction is interpolated. The numerical error is about ±0.06 eV, mostly from the basis."]}, "run_times": {"this_property": ["G₀W₀@r²SCAN quasiparticle energies with their ground state, 4 runs (16 atoms): from 9 s (4 k-points, 431 bands, 100 eV screening cutoff) to 42 s (24 k-points, 431 bands, 100 eV screening cutoff) on 4 vCPUs (AMD EPYC), summing to 1.7 min.", "G₀W₀@r²SCAN quasiparticle energies with their ground state, 2 runs (16 atoms): 24 s (45 k-points, 431 bands, 100 eV screening cutoff) and 40 s (4 k-points, 1,719 bands, 260 eV screening cutoff) on 16 vCPUs (AMD EPYC).", "r²SCAN single point with band energies (16 atoms, 63 k-points, bands at 21 k-points): 11 s on 4 vCPUs (AMD EPYC).", "Together these used 25 vCPU-minutes."]}}